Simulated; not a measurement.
{"material": "amorphous SiO₂/largely crystalline HfO₂ with an oxide layer of 75% P and 25% Dy", "family": "dipole layers between amorphous silica and largely crystalline hafnia", "design": {"dopant": "Dy", "codopant": "P", "share": 75}, "added_cations_1e14_per_cm2": {"Dy": 1.81, "P": 5.44}, "method": "Learned potentials made this structure. NEP89 quenched the two films, and PET-MAD relaxed them, and then, with every mass set to 25 u, melted the middle of the stack at 5000 K, held it at 3200 K for 4.5 ps, cooled it to 1400 K in 9 ps and then to 100 K, and relaxed it. r²SCAN in our DFT code at 500 eV (PAW, Γ point, dipole correction) then relaxed it for up to 12 steps, towards 0.12 eV/Å. Atoms tagged 0 stayed where the potentials put them, and those tagged 2 moved as one body. The undoped stacks' and crystalline oxides' values were calculated beforehand in our DFT code, with the same PAW files. A threshold shift is the vacuum step of a blank, which is the same stack with a layer of HfO₂, less this stack's. The learned potential is poor for open 4f shells, so it melted Y in place of Dy, and only the DFT relaxation tells the two apart. There Dy is trivalent, with its 4f electrons held in the core, so their levels are left out of the gap. In trials with P alone, no chain of bonds joined the silica to the hafnia in 3 of 16 cells. The shift of such a cell is that of two separate faces with the oxide between them, and not of a bonded gate stack.", "check_against_measurements": "This method missed its check: for six elements, differences between mean shifts were 0.32 V off, where 0.25 was allowed and predicting no change gives 0.44. That supports a large change's direction, and not its size. The other quantities are unchecked. Measured with Dy alone, in other stacks: about −0.25 V from a 1 nm cap, of which an unknown share reached the interface (Van Elshocht et al., Journal of Vacuum Science and Technology B 27, 209, 2009). No measured shift was compared for P.", "limits": "There is no silicon channel, gate metal or fixed charge, and the layer was put at the interface by hand. The potentials have no explicit long-range electrostatics. PET-MAD's energies favour large dipoles more than r²SCAN's do, so it probably exaggerates differences between layers. The slab's free faces can set its gap. The melt's height is fixed by an assumed volume for each oxide, which the added thickness mostly repeats.", "note": "This is one small glass. Its step scatters from glass to glass by 0.6 to 1.2 V, depending on the layer, so only the mean of many is a prediction. A state's shares are as our DFT code divides it among the atoms, and another division would give other shares.", "caution": "Some of these results are doubtful; see the notes after them.", "zero_of_the_shifts": "The blank only adds HfO₂ to HfO₂, which should shift nothing, yet its vacuum step lies 0.26 ± 0.05 V from that of the stack with no layer, for an unknown cause. So the zero of these shifts is unsure by about that much, and those from the blank were mostly more negative than the measured ones.", "threshold_shift_of_all_cells_V": {"mean": -0.463, "standard_error": 0.103, "cells": 126, "mean_from_the_stack_with_no_layer": -0.189}, "r2SCAN": {"vacuum_step_hafnia_less_silica_eV": 0.048, "slab_gap_eV": 3.894, "highest_filled_state_shares": {"O": 0.94, "Si": 0.0, "Hf": 0.06, "Dy": 0.0, "P": 0.0}, "lowest_empty_state_shares": {"O": 0.62, "Si": 0.38, "Hf": 0.0, "Dy": 0.0, "P": 0.0}, "threshold_shift_V": -1.014, "largest_force_left_eV_per_angstrom": 0.066, "dopants": {"Dy": {"effective_coordination_number": 4.76, "oxygen_bond_angstrom": 2.223, "share_of_its_oxygens_on_Si": 0.18, "share_of_its_oxygens_on_Hf": 0.45}, "P": {"effective_coordination_number": 3.91, "oxygen_bond_angstrom": 1.54, "share_of_its_oxygens_on_Si": 0.23, "share_of_its_oxygens_on_Hf": 0.45}}, "Si_O_Si_bridges": 44, "oxygens_on_one_Si": 8, "O_O_bonds": 0}, "HSE06_on_that_structure": {"vacuum_step_hafnia_less_silica_eV": 0.044, "slab_gap_eV": 4.773}, "structure_from_the_learned_potentials": {"cell_angstrom": [10.5, 10.5, 30.0], "elements": "O Si Si Si O O O Si O O O O O O O Si O O Si Si O O Si O O Si O O Si O Si O Si O Si O O O Si O O O O O Si Si O O O Si O O O O Si O O Si O O O O O Si O Si O Si Si Si O O O O Hf O O O Hf Hf O Hf O Hf Hf O O Hf O O O O Hf O O O O Hf Hf O O O Hf O O Hf O O O O Hf O Hf Hf O O Hf Hf Hf O O O O O O O O O Hf O O Hf Hf Hf Hf O O O O Hf O O O O O Dy O O P P O P O P O O P O O O O O P O Dy O O O O O", "tags": "00010101100101010011101101110001011110000001000010010101011110101100010112121211111222221212111212222222112122211212121121221211112122121122211111111111111111111111111111", "positions_angstrom": [[7.743, 0.365, 5.573], [9.655, 6.299, 8.192], [7.18, 1.645, 6.448], [8.433, 6.655, 11.244], [1.966, 5.513, 5.775], [2.464, 3.354, 9.678], [10.245, 7.582, 7.407], [2.421, 9.554, 10.301], [0.462, 1.37, 13.616], [6.762, 8.245, 5.378], [7.498, 1.3, 8.026], [2.778, 0.641, 10.489], [8.402, 5.485, 7.541], [5.903, 8.47, 10.894], [0.429, 5.288, 8.113], [0.122, 10.464, 14.368], [3.124, 0.401, 6.799], [3.268, 7.054, 7.537], [1.431, 8.427, 12.678], [4.281, 3.09, 13.918], [7.034, 5.818, 11.61], [9.973, 4.476, 5.821], [5.907, 5.606, 12.794], [4.717, 6.649, 12.369], [5.882, 6.712, 7.366], [0.272, 5.668, 13.082], [8.256, 8.232, 11.715], [7.476, 10.249, 10.093], [1.796, 0.036, 7.669], [5.55, 1.588, 6.248], [4.544, 6.226, 8.124], [1.155, 9.145, 11.232], [3.195, 3.532, 8.216], [9.06, 6.604, 9.725], [1.232, 2.606, 12.82], [9.191, 10.347, 15.128], [0.599, 4.092, 13.079], [1.057, 1.199, 8.564], [6.973, 10.341, 8.575], [4.412, 6.795, 5.239], [4.245, 4.676, 7.742], [9.366, 8.758, 5.387], [4.045, 2.17, 8.324], [5.22, 4.155, 13.025], [7.913, 9.271, 5.968], [8.308, 4.665, 6.144], [7.144, 5.593, 5.34], [2.264, 9.379, 8.715], [4.918, 1.564, 13.531], [2.872, 6.86, 5.96], [5.365, 10.351, 8.217], [4.694, 6.398, 9.72], [7.734, 9.245, 7.616], [3.442, 8.427, 10.795], [6.051, 6.814, 5.754], [0.914, 2.211, 11.273], [7.751, 3.126, 6.118], [7.124, 9.365, 11.392], [0.216, 9.08, 13.564], [2.768, 8.811, 13.455], [1.337, 6.783, 12.589], [1.903, 3.441, 7.204], [9.443, 5.909, 12.242], [0.908, 4.65, 6.681], [2.786, 2.82, 13.268], [4.678, 7.452, 10.945], [0.64, 10.018, 6.698], [0.274, 8.526, 6.207], [4.538, 0.976, 7.366], [1.797, 1.866, 9.953], [1.712, 7.989, 5.569], [6.756, 10.483, 12.55], [0.706, 0.552, 21.084], [2.192, 5.78, 22.94], [10.209, 2.332, 20.65], [10.165, 2.285, 22.733], [1.922, 0.85, 17.883], [2.193, 9.281, 22.943], [7.194, 4.129, 19.327], [4.586, 5.735, 20.595], [6.087, 4.004, 21.039], [7.295, 7.452, 19.648], [0.71, 8.796, 19.028], [3.658, 9.279, 24.34], [6.323, 0.536, 23.238], [7.438, 2.288, 22.941], [4.91, 5.786, 22.756], [6.323, 7.534, 23.238], [0.271, 5.076, 16.807], [4.953, 0.533, 24.713], [3.513, 4.042, 20.788], [7.769, 4.036, 24.757], [10.055, 9.326, 20.504], [6.031, 5.903, 19.119], [0.716, 4.03, 21.168], [7.435, 9.286, 22.943], [3.542, 6.108, 18.68], [3.658, 2.279, 24.34], [8.915, 2.285, 24.321], [10.208, 7.535, 24.688], [7.767, 0.538, 24.756], [10.164, 5.784, 22.733], [3.657, 5.78, 24.338], [4.91, 9.285, 22.757], [0.894, 7.316, 21.08], [4.497, 2.345, 20.604], [2.51, 7.529, 24.756], [5.171, 3.536, 18.631], [2.51, 4.03, 24.756], [4.954, 7.531, 24.713], [1.079, 0.53, 23.221], [10.018, 0.118, 17.537], [2.112, 7.471, 19.443], [1.078, 4.03, 23.218], [7.625, 2.32, 18.377], [2.51, 0.529, 24.761], [4.353, 4.708, 17.328], [8.915, 5.784, 24.32], [9.932, 5.661, 20.666], [3.551, 0.649, 21.062], [10.209, 4.031, 24.689], [7.328, 10.499, 17.077], [10.206, 0.534, 24.689], [4.954, 4.033, 24.714], [6.073, 7.426, 21.202], [4.911, 2.286, 22.757], [6.109, 0.745, 20.868], [8.736, 3.769, 20.658], [4.563, 9.487, 20.718], [3.56, 7.615, 20.827], [2.193, 2.278, 22.942], [8.665, 9.041, 16.756], [1.078, 7.531, 23.218], [8.914, 9.284, 24.321], [7.235, 0.348, 19.159], [7.437, 5.785, 22.941], [8.877, 7.57, 20.907], [8.505, 5.757, 19.146], [7.768, 7.534, 24.755], [6.323, 4.035, 23.239], [10.164, 9.284, 22.733], [4.248, 3.614, 15.445], [8.884, 0.588, 20.241], [7.307, 7.479, 16.231], [4.908, 6.657, 16.015], [3.799, 8.516, 15.219], [0.928, 5.674, 19.064], [6.589, 4.997, 16.545], [6.068, 0.554, 13.88], [3.364, 0.094, 18.034], [1.219, 10.397, 15.661], [0.523, 6.469, 16.028], [5.506, 9.828, 14.562], [1.011, 4.441, 18.096], [4.314, 1.097, 18.626], [10.095, 7.531, 16.584], [0.72, 0.782, 16.868], [6.607, 6.123, 14.225], [6.024, 9.162, 19.303], [0.219, 2.097, 16.328], [3.215, 9.372, 18.979], [3.714, 10.09, 16.671], [6.408, 6.306, 15.787], [2.382, 4.033, 17.625], [8.358, 1.737, 16.332], [10.455, 6.055, 14.65], [1.966, 6.896, 16.037], [0.207, 3.306, 18.686], [8.483, 8.961, 18.777], [7.082, 1.419, 14.601]]}, "structure_after_r2SCAN": {"cell_angstrom": [10.5, 10.5, 30.0], "elements": "O Si Si Si O O O Si O O O O O O O Si O O Si Si O O Si O O Si O O Si O Si O Si O Si O O O Si O O O O O Si Si O O O Si O O O O Si O O Si O O O O O Si O Si O Si Si Si O O O O Hf O O O Hf Hf O Hf O Hf Hf O O Hf O O O O Hf O O O O Hf Hf O O O Hf O O Hf O O O O Hf O Hf Hf O O Hf Hf Hf O O O O O O O O O Hf O O Hf Hf Hf Hf O O O O Hf O O O O O Dy O O P P O P O P O O P O O O O O P O Dy O O O O O", "tags": "00010101100101010011101101110001011110000001000010010101011110101100010112121211111222221212111212222222112122211212121121221211112122121122211111111111111111111111111111", "positions_angstrom": [[7.743, 0.365, 5.573], [9.655, 6.299, 8.192], [7.18, 1.645, 6.448], [8.433, 6.592, 11.188], [1.966, 5.513, 5.775], [2.473, 3.351, 9.672], [10.245, 7.582, 7.407], [2.43, 9.552, 10.296], [0.539, 1.214, 13.452], [6.762, 8.245, 5.378], [7.498, 1.3, 8.026], [2.742, 0.645, 10.502], [8.402, 5.485, 7.541], [5.954, 8.441, 10.903], [0.429, 5.288, 8.113], [0.146, 10.334, 14.218], [3.124, 0.401, 6.799], [3.268, 7.054, 7.537], [1.424, 8.288, 12.577], [4.31, 3.0, 13.716], [7.015, 5.776, 11.456], [9.973, 4.476, 5.821], [5.921, 5.525, 12.658], [4.735, 6.617, 12.337], [5.882, 6.712, 7.366], [0.256, 5.562, 12.964], [8.302, 8.157, 11.703], [7.531, 10.19, 10.058], [1.796, 0.036, 7.669], [5.55, 1.588, 6.248], [4.544, 6.226, 8.124], [1.155, 9.049, 11.15], [3.195, 3.532, 8.216], [9.068, 6.629, 9.683], [1.236, 2.527, 12.74], [9.2, 10.269, 14.939], [0.599, 3.995, 13.085], [1.057, 1.199, 8.564], [6.973, 10.341, 8.575], [4.412, 6.795, 5.239], [4.245, 4.676, 7.742], [9.366, 8.758, 5.387], [4.045, 2.17, 8.324], [5.235, 4.07, 12.81], [7.913, 9.271, 5.968], [8.308, 4.665, 6.144], [7.144, 5.593, 5.34], [2.264, 9.379, 8.715], [4.952, 1.481, 13.337], [2.872, 6.86, 5.96], [5.365, 10.351, 8.217], [4.697, 6.403, 9.709], [7.734, 9.245, 7.616], [3.512, 8.474, 10.752], [6.051, 6.814, 5.754], [0.834, 2.236, 11.187], [7.751, 3.126, 6.118], [7.2, 9.314, 11.37], [0.209, 8.921, 13.458], [2.768, 8.677, 13.326], [1.326, 6.65, 12.412], [1.903, 3.441, 7.204], [9.428, 5.736, 12.102], [0.908, 4.65, 6.681], [2.813, 2.736, 13.07], [4.704, 7.457, 10.937], [0.64, 10.018, 6.698], [0.274, 8.526, 6.207], [4.538, 0.976, 7.366], [1.779, 1.87, 9.936], [1.712, 7.989, 5.569], [6.888, 10.47, 12.48], [0.715, 0.424, 20.79], [2.205, 5.641, 22.652], [10.208, 2.198, 20.38], [10.178, 2.146, 22.445], [1.974, 0.766, 17.669], [2.206, 9.142, 22.654], [7.211, 4.01, 19.069], [4.602, 5.614, 20.331], [6.098, 3.888, 20.763], [7.316, 7.32, 19.37], [0.756, 8.717, 18.765], [3.671, 9.14, 24.052], [6.336, 0.397, 22.95], [7.451, 2.148, 22.652], [4.923, 5.646, 22.468], [6.336, 7.395, 22.95], [0.325, 4.971, 16.524], [4.966, 0.394, 24.424], [3.524, 3.921, 20.517], [7.782, 3.897, 24.469], [10.072, 9.202, 20.235], [6.026, 5.776, 18.816], [0.728, 3.886, 20.872], [7.448, 9.147, 22.655], [3.545, 5.994, 18.41], [3.671, 2.14, 24.052], [8.928, 2.145, 24.033], [10.22, 7.396, 24.399], [7.78, 0.398, 24.468], [10.177, 5.645, 22.445], [3.67, 5.64, 24.05], [4.923, 9.146, 22.469], [0.902, 7.191, 20.79], [4.493, 2.223, 20.342], [2.523, 7.39, 24.468], [5.186, 3.406, 18.377], [2.523, 3.89, 24.468], [4.967, 7.392, 24.425], [1.092, 0.391, 22.933], [10.026, 0.124, 17.36], [2.124, 7.362, 19.175], [1.091, 3.89, 22.93], [7.644, 2.196, 18.164], [2.523, 0.39, 24.473], [4.38, 4.607, 17.114], [8.928, 5.644, 24.032], [9.943, 5.523, 20.388], [3.534, 0.516, 20.754], [10.222, 3.892, 24.401], [7.38, 10.402, 16.858], [10.219, 0.395, 24.4], [4.967, 3.894, 24.426], [6.091, 7.261, 20.908], [4.924, 2.147, 22.469], [6.097, 0.595, 20.623], [8.748, 3.648, 20.39], [4.571, 9.372, 20.44], [3.57, 7.504, 20.55], [2.206, 2.139, 22.654], [8.698, 8.951, 16.56], [1.091, 7.392, 22.93], [8.927, 9.145, 24.032], [7.24, 0.231, 18.934], [7.45, 5.646, 22.653], [8.885, 7.427, 20.632], [8.518, 5.625, 18.87], [7.781, 7.395, 24.467], [6.336, 3.896, 22.951], [10.176, 9.145, 22.445], [4.285, 3.536, 15.223], [8.868, 0.459, 20.03], [7.372, 7.358, 16.044], [4.987, 6.52, 15.81], [3.863, 8.387, 15.057], [0.944, 5.555, 18.786], [6.698, 4.858, 16.333], [6.099, 0.5, 13.765], [3.416, -0.004, 17.761], [1.217, 10.234, 15.513], [0.545, 6.404, 15.832], [5.536, 9.737, 14.369], [1.032, 4.321, 17.827], [4.389, 0.971, 18.36], [10.166, 7.454, 16.465], [0.762, 0.704, 16.67], [6.699, 5.994, 14.047], [6.049, 9.03, 19.034], [0.317, 2.001, 16.054], [3.279, 9.234, 18.642], [3.732, 10.066, 16.363], [6.493, 6.172, 15.609], [2.407, 3.904, 17.378], [8.436, 1.666, 16.176], [10.385, 6.076, 14.468], [1.997, 6.8, 15.775], [0.182, 3.204, 18.381], [8.526, 8.864, 18.551], [7.051, 1.387, 14.527]]}, "notes_on_the_results": {"known_limit": "Where our DFT code holds a lanthanide's 4f shell in the core, it uses pslibrary's PAW files with an added f projector. That projector was set by agreement with VASP, so a repeat in VASP isn't wholly independent. "}, "run_times": ["melt and quench of 2 cells with the learned potential PET-MAD, 64 runs (170 atoms): 3,767 to 6,128 s each on 4 vCPUs (AMD EPYC).", "r²SCAN relaxation in our DFT code, 128 runs (170 atoms): 126 to 942 s each on 16 vCPUs (AMD EPYC, Intel Xeon).", "HSE06 single point in our DFT code, 4 runs (170 atoms): 458 to 932 s each on 16 vCPUs (AMD EPYC, Intel Xeon)."]}